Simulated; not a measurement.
{"material": "Ba₀.₅Sr₀.₅ZrO₃/PbHfO₃ on PbHfO₃(001)", "family": "junctions of perovskite oxides", "design": {"substrate": "PbHfO3", "face": "001", "first": "Ba0.5Sr0.5ZrO3", "second": "PbHfO3"}, "junction": "Ba₀.₅Sr₀.₅ZrO₃/PbHfO₃ on PbHfO₃(001)", "structure": "perovskite", "substrate": "PbHfO₃", "face": "(001)", "method": {"program": "dft", "version": "0.2.0 for most permittivities and relaxations of superlattices", "settings": "PAW at 520 eV. Each layer is relaxed in r²SCAN as a strained bulk crystal. Its band edges are those of a dielectric-dependent hybrid, which is PBE0 with its share of exact exchange set once to the inverse of the layer's electronic permittivity in r²SCAN. r²SCAN adds the shifts from a finer k-mesh and from spin–orbit coupling. The potentials at the atoms of an r²SCAN superlattice line up the two layers, whose middles are held while the interfaces relax, and the barriers are the mean of its two interfaces'."}, "check_against_measurements": {"summary": "The barrier for holes was compared with five measured junctions (Schafranek et al., 2011; Treske et al., 2015; Baniecki et al., 2017; Kim et al., 2019; Hoffmann et al., 2026), which are too few for a verdict. Two of the five are photoemission values that their authors think 0.3 and 0.4 eV too small, and two more junctions were left out since laboratories disagree. Its mean error was 0.58 eV in a value, more than the measured values' mean size of 0.34 eV, and 0.43 eV in a change between two junctions, which beats predicting no change (0.73 eV) only through one of the five. Two barriers calculated as 1.1 eV were measured as 0.16 and 0.30 eV, and one calculated as −0.54 eV as 0.15 eV. HSE06, which hadn't been chosen beforehand, did better on the same five, with 0.37 eV in a value and 0.16 eV in a change. The barrier for electrons did worse than predicting no change, with a mean error of 1.2 eV on six junctions, whose values were derived from valence offsets and gaps, or from tunnelling fits that their authors call underestimates (Kim et al., 2017 and 2019; Cho et al., 2021). Alloys and the gaps are unchecked.", "properties": {"barrier for holes": {"bar": "missed, with too few cases, an error in a change of 0.43 eV, against a bar of 0.35 and 0.73 for predicting no change, and an error in a value of 0.58 eV, against a bar of 0.17", "least_change_taken_as_resolved": "0.75 eV"}}, "failed": {"barrier for electrons": "an error in a change of 0.83 eV, against a bar of 0.13 and 0.27 for predicting no change"}}, "warnings": "An alloy is one small ordered cell, the interfaces are undoped, and the atoms don't vibrate. Whether a layer could be grown, or would relax its strain, separate or take another structure, is untested. Each bulk layer keeps a centre of inversion, so a ferroelectric is calculated unpolarised. The superlattice's free planes can polarise. In five junctions with a titanate, barring their moves in the plane changed the r²SCAN line-up by up to 0.05 eV. Relaxed in the DFT code's r²SCAN, eleven alloys' lattice constants lay from 0.1% below to 0.8% above the interpolated ones, so an alloy's strains can be out by that much. Two B cations in equal amounts are in rock-salt order, whose gap may be far from a random alloy's. The layers share an AO plane at one interface and a BO₂ plane at the other, and the barriers are the mean of the two. Those planes leave no charge even where the cations' valences differ, so any electron gas is left out.", "definitions": "The barrier for electrons is the second layer's conduction edge less the first's, and that for holes is the first's valence edge less the second's. Of the four methods, the last is the result, and the only one that the check against measurements speaks of. The substrate only sets the lattice in the plane. Strain is positive under tension, against a lattice that in an alloy is interpolated linearly between calculated ones.", "barriers_from_the_first_layer_into_the_second_eV": {"r²SCAN": {"electrons": -0.241, "holes": -0.586}, "HSE06": {"electrons": -0.362, "holes": -0.874}, "dielectric-dependent hybrid": {"electrons": -0.521, "holes": -1.129}, "that hybrid with spin–orbit coupling": {"electrons": -0.885, "holes": -1.119}}, "calculated_alignment": "straddling (type I)", "layers": [{"material": "Ba₀.₅Sr₀.₅ZrO₃", "is_an_ordered_model_of_an_alloy": true, "strains_along_the_cell_vectors_in_the_plane_percent": [-1.12, -1.12], "principal_strains_in_the_plane_percent": [-1.12, -1.12], "strain_along_the_growth_percent": 0.93, "mean_bonds_A": {"Zr–O": 2.095}, "mean_B_O_B_angles_degrees": {"in the plane": 162.1, "across the plane": 164.0}, "electronic_permittivity_r2scan": 4.37, "share_of_exact_exchange": 0.229, "orbitals_of_the_edges_r2scan": {"valence": {"O 2p": 0.996}, "conduction": {"O 2p": 0.02, "Zr 4d": 0.98}}, "gap_eV": {"r²SCAN": 3.951, "HSE06": 4.932, "dielectric-dependent hybrid": 5.493, "that hybrid with spin–orbit coupling": 5.488}, "structure_before_relaxing_A": {"symbols": ["O", "O", "O", "O", "O", "O", "O", "O", "O", "O", "O", "O", "Zr", "Zr", "Zr", "Zr", "Ba", "Sr", "Ba", "Sr"], "cell": [[5.814, 0.0, 0.0], [0.0, 5.814, 0.0], [0.0, 0.0, 8.371507]], "positions": [[1.30815, 1.59885, -0.209302], [4.21515, 1.30815, 0.209302], [1.59885, 4.50585, -0.209302], [4.50585, 4.21515, 0.209302], [0.29068, 0.0, 2.092877], [2.61632, 2.907, 2.092877], [1.30815, 1.59885, 4.395056], [4.21515, 1.30815, 3.976451], [1.59885, 4.50585, 4.395056], [4.50585, 4.21515, 3.976451], [-0.29068, 0.0, 6.27863], [3.19768, 2.907, 6.27863], [0.0, 0.0, 0.0], [2.907, 2.907, 0.0], [0.0, 0.0, 4.185753], [2.907, 2.907, 4.185753], [2.907, 0.0, 2.092877], [0.0, 2.907, 2.092877], [2.907, 0.0, 6.27863], [0.0, 2.907, 6.27863]]}, "structure_after_relaxing_A": {"symbols": ["O", "O", "O", "O", "O", "O", "O", "O", "O", "O", "O", "O", "Zr", "Zr", "Zr", "Zr", "Ba", "Sr", "Ba", "Sr"], "cell": [[5.814, 0.0, 0.0], [0.0, 5.814, 0.0], [0.0, 0.0, 8.392137]], "positions": [[1.254642, 1.652359, 8.098737], [4.190115, 1.283088, 0.000188], [1.623885, 4.530912, 8.391948], [4.559358, 4.161641, 0.2934], [0.158783, 0.248883, 2.098034], [2.657566, 2.748286, 2.098034], [1.254642, 1.652359, 4.489468], [4.190115, 1.283088, 4.19588], [1.623885, 4.530912, 4.196257], [4.559358, 4.161641, 3.902669], [5.655217, -0.248883, 6.294102], [3.156434, 3.065714, 6.294102], [0.0, -0.0, 0.0], [2.907, 2.907, 0.0], [0.0, -0.0, 4.196068], [2.907, 2.907, 4.196068], [2.953132, -0.046849, 2.098034], [0.053966, 2.852959, 2.098034], [2.860868, 0.046849, 6.294102], [-0.053966, 2.961041, 6.294102]]}}, {"material": "PbHfO₃", "is_an_ordered_model_of_an_alloy": false, "strains_along_the_cell_vectors_in_the_plane_percent": [0.0, 0.0], "principal_strains_in_the_plane_percent": [0.0, 0.0], "strain_along_the_growth_percent": -0.1, "mean_bonds_A": {"Hf–O": 2.089}, "mean_B_O_B_angles_degrees": {"in the plane": 159.4, "across the plane": 159.1}, "electronic_permittivity_r2scan": 5.77, "share_of_exact_exchange": 0.173, "orbitals_of_the_edges_r2scan": {"valence": {"O 2p": 0.765, "Pb 6s": 0.226}, "conduction": {"O 2s": 0.151, "O 2p": 0.065, "Hf 5s": 0.009, "Hf 6s": 0.007, "Hf 5d": 0.074, "Pb 6p": 0.692}}, "gap_eV": {"r²SCAN": 3.124, "HSE06": 3.696, "dielectric-dependent hybrid": 3.843, "that hybrid with spin–orbit coupling": 3.484}, "structure_before_relaxing_A": {"symbols": ["O", "O", "O", "O", "O", "O", "O", "O", "O", "O", "O", "O", "Hf", "Hf", "Hf", "Hf", "Pb", "Pb", "Pb", "Pb"], "cell": [[5.814, 0.0, 0.0], [0.0, 5.814, 0.0], [0.0, 0.0, 8.222]], "positions": [[1.30815, 1.59885, -0.205556], [4.21515, 1.30815, 0.205556], [1.59885, 4.50585, -0.205556], [4.50585, 4.21515, 0.205556], [0.290692, 0.0, 2.0555], [2.616308, 2.907, 2.0555], [1.30815, 1.59885, 4.316556], [4.21515, 1.30815, 3.905444], [1.59885, 4.50585, 4.316556], [4.50585, 4.21515, 3.905444], [-0.290692, 0.0, 6.1665], [3.197692, 2.907, 6.1665], [0.0, 0.0, 0.0], [2.907, 2.907, 0.0], [0.0, 0.0, 4.111], [2.907, 2.907, 4.111], [2.907, 0.0, 2.0555], [0.0, 2.907, 2.0555], [2.907, 0.0, 6.1665], [0.0, 2.907, 6.1665]]}, "structure_after_relaxing_A": {"symbols": ["O", "O", "O", "O", "O", "O", "O", "O", "O", "O", "O", "O", "Hf", "Hf", "Hf", "Hf", "Pb", "Pb", "Pb", "Pb"], "cell": [[5.814, 0.0, 0.0], [0.0, 5.814, 0.0], [0.0, 0.0, 8.213996]], "positions": [[1.283316, 1.622323, 7.927614], [4.190316, 1.284677, 0.286381], [1.623684, 4.529323, 7.927614], [4.530684, 4.191677, 0.286381], [0.377226, 0.03562, 2.053499], [2.529774, 2.94262, 2.053499], [1.283316, 1.622323, 4.393379], [4.190316, 1.284677, 3.820616], [1.623684, 4.529323, 4.393379], [4.530684, 4.191677, 3.820616], [5.436774, -0.03562, 6.160497], [3.284226, 2.87138, 6.160497], [0.0, -0.0, 0.0], [2.907, 2.907, 0.0], [0.0, -0.0, 4.106998], [2.907, 2.907, 4.106998], [2.946276, -0.061024, 2.053499], [-0.039276, 2.845976, 2.053499], [2.867724, 0.061024, 6.160497], [0.039276, 2.968024, 6.160497]]}}], "superlattice": {"thicknesses_A": {"Ba₀.₅Sr₀.₅ZrO₃": 23.1, "PbHfO₃": 26.7}, "atoms_held": [1, 3, 6, 8, 11, 14, 17, 20, 23, 26, 29, 31, 34, 36, 39, 42, 45, 48, 51, 53, 56, 59, 63, 66, 70, 73, 76, 79, 82, 85, 89, 92, 95, 98, 102, 105, 108, 111, 115, 118], "structure_before_relaxing_A": {"symbols": ["O", "O", "O", "O", "O", "O", "O", "O", "O", "O", "O", "O", "O", "O", "O", "O", "O", "O", "O", "O", "O", "O", "O", "O", "O", "O", "O", "O", "O", "O", "O", "O", "O", "Zr", "Zr", "Zr", "Zr", "Zr", "Zr", "Zr", "Zr", "Zr", "Zr", "Zr", "Ba", "Ba", "Ba", "Sr", "Sr", "Sr", "Ba", "Ba", "Sr", "Sr", "Sr", "O", "O", "O", "O", "O", "O", "O", "O", "O", "O", "O", "O", "O", "O", "O", "O", "O", "O", "O", "O", "O", "O", "O", "O", "O", "O", "O", "O", "O", "O", "O", "O", "O", "O", "O", "O", "O", "O", "O", "Hf", "Hf", "Hf", "Hf", "Hf", "Hf", "Hf", "Hf", "Hf", "Hf", "Hf", "Hf", "Hf", "Pb", "Pb", "Pb", "Pb", "Pb", "Pb", "Pb", "Pb", "Pb", "Pb", "Pb", "Pb", "Pb"], "cell": [[5.814, 0.0, 0.0], [0.0, 5.814, 0.0], [0.0, 0.0, 49.773864]], "positions": [[1.254642, 1.652359, 49.480464], [1.254642, 1.652359, 8.098737], [1.254642, 1.652359, 16.490874], [4.190115, 1.283088, 8.392325], [4.190115, 1.283088, 16.784462], [1.623885, 4.530912, 49.773675], [1.623885, 4.530912, 8.391948], [1.623885, 4.530912, 16.784085], [4.559358, 4.161641, 8.685537], [4.559358, 4.161641, 17.077674], [0.158783, 0.248883, 2.098034], [0.158783, 0.248883, 10.490171], [0.158783, 0.248883, 18.882308], [2.657566, 2.748286, 2.098034], [2.657566, 2.748286, 10.490171], [2.657566, 2.748286, 18.882308], [1.254642, 1.652359, 4.489468], [1.254642, 1.652359, 12.881605], [1.254642, 1.652359, 21.273742], [4.190115, 1.283088, 4.19588], [4.190115, 1.283088, 12.588017], [4.190115, 1.283088, 20.980154], [1.623885, 4.530912, 4.196257], [1.623885, 4.530912, 12.588394], [1.623885, 4.530912, 20.980531], [4.559358, 4.161641, 3.902669], [4.559358, 4.161641, 12.294806], [4.559358, 4.161641, 20.686943], [5.655217, 5.565117, 6.294102], [5.655217, 5.565117, 14.686239], [3.156434, 3.065714, 6.294102], [3.156434, 3.065714, 14.686239], [3.156434, 3.065714, 23.078376], [0.0, 0.0, 0.0], [0.0, 0.0, 8.392137], [0.0, 0.0, 16.784274], [2.907, 2.907, 8.392137], [2.907, 2.907, 16.784274], [0.0, 0.0, 4.196068], [0.0, 0.0, 12.588205], [0.0, 0.0, 20.980342], [2.907, 2.907, 4.196068], [2.907, 2.907, 12.588205], [2.907, 2.907, 20.980342], [2.953132, 5.767151, 2.098034], [2.953132, 5.767151, 10.490171], [2.953132, 5.767151, 18.882308], [0.053966, 2.852959, 2.098034], [0.053966, 2.852959, 10.490171], [0.053966, 2.852959, 18.882308], [2.860868, 0.046849, 6.294102], [2.860868, 0.046849, 14.686239], [5.760034, 2.961041, 6.294102], [5.760034, 2.961041, 14.686239], [5.760034, 2.961041, 23.078376], [1.283316, 1.622323, 24.845494], [1.283316, 1.622323, 33.05949], [1.283316, 1.622323, 41.273486], [4.190316, 1.284677, 25.418257], [4.190316, 1.284677, 33.632253], [4.190316, 1.284677, 41.846249], [4.190316, 1.284677, 0.286381], [1.623684, 4.529323, 24.845494], [1.623684, 4.529323, 33.05949], [1.623684, 4.529323, 41.273486], [4.530684, 4.191677, 25.418257], [4.530684, 4.191677, 33.632253], [4.530684, 4.191677, 41.846249], [4.530684, 4.191677, 0.286381], [0.377226, 0.03562, 27.185375], [0.377226, 0.03562, 35.399371], [0.377226, 0.03562, 43.613367], [2.529774, 2.94262, 27.185375], [2.529774, 2.94262, 35.399371], [2.529774, 2.94262, 43.613367], [1.283316, 1.622323, 29.525255], [1.283316, 1.622323, 37.739251], [1.283316, 1.622323, 45.953247], [4.190316, 1.284677, 28.952492], [4.190316, 1.284677, 37.166488], [4.190316, 1.284677, 45.380484], [1.623684, 4.529323, 29.525255], [1.623684, 4.529323, 37.739251], [1.623684, 4.529323, 45.953247], [4.530684, 4.191677, 28.952492], [4.530684, 4.191677, 37.166488], [4.530684, 4.191677, 45.380484], [5.436774, 5.77838, 23.078377], [5.436774, 5.77838, 31.292373], [5.436774, 5.77838, 39.506369], [5.436774, 5.77838, 47.720365], [3.284226, 2.87138, 31.292373], [3.284226, 2.87138, 39.506369], [3.284226, 2.87138, 47.720365], [0.0, 0.0, 25.131876], [0.0, 0.0, 33.345872], [0.0, 0.0, 41.559868], [2.907, 2.907, 25.131876], [2.907, 2.907, 33.345872], [2.907, 2.907, 41.559868], [2.907, 2.907, 0.0], [0.0, 0.0, 29.238874], [0.0, 0.0, 37.45287], [0.0, 0.0, 45.666866], [2.907, 2.907, 29.238874], [2.907, 2.907, 37.45287], [2.907, 2.907, 45.666866], [2.946276, 5.752976, 27.185375], [2.946276, 5.752976, 35.399371], [2.946276, 5.752976, 43.613367], [5.774724, 2.845976, 27.185375], [5.774724, 2.845976, 35.399371], [5.774724, 2.845976, 43.613367], [2.867724, 0.061024, 23.078377], [2.867724, 0.061024, 31.292373], [2.867724, 0.061024, 39.506369], [2.867724, 0.061024, 47.720365], [0.039276, 2.968024, 31.292373], [0.039276, 2.968024, 39.506369], [0.039276, 2.968024, 47.720365]]}, "structure_after_relaxing_A": {"symbols": ["O", "O", "O", "O", "O", "O", "O", "O", "O", "O", "O", "O", "O", "O", "O", "O", "O", "O", "O", "O", "O", "O", "O", "O", "O", "O", "O", "O", "O", "O", "O", "O", "O", "Zr", "Zr", "Zr", "Zr", "Zr", "Zr", "Zr", "Zr", "Zr", "Zr", "Zr", "Ba", "Ba", "Ba", "Sr", "Sr", "Sr", "Ba", "Ba", "Sr", "Sr", "Sr", "O", "O", "O", "O", "O", "O", "O", "O", "O", "O", "O", "O", "O", "O", "O", "O", "O", "O", "O", "O", "O", "O", "O", "O", "O", "O", "O", "O", "O", "O", "O", "O", "O", "O", "O", "O", "O", "O", "O", "Hf", "Hf", "Hf", "Hf", "Hf", "Hf", "Hf", "Hf", "Hf", "Hf", "Hf", "Hf", "Hf", "Pb", "Pb", "Pb", "Pb", "Pb", "Pb", "Pb", "Pb", "Pb", "Pb", "Pb", "Pb", "Pb"], "cell": [[5.814, 0.0, 0.0], [0.0, 5.814, 0.0], [0.0, 0.0, 49.773864]], "positions": [[1.300046, 1.634815, 49.576536], [1.254642, 1.652359, 8.098737], [1.252259, 1.651251, 16.497582], [4.190115, 1.283088, 8.392325], [4.198571, 1.291717, 16.845029], [1.652248, 4.544256, 49.640554], [1.623885, 4.530912, 8.391948], [1.633103, 4.539186, 16.736517], [4.559358, 4.161641, 8.685537], [4.556966, 4.158567, 17.067973], [0.222201, 0.166611, 2.109304], [0.158783, 0.248883, 10.490171], [0.21512, 0.183491, 18.886243], [2.594929, 2.83297, 2.099157], [2.657566, 2.748286, 10.490171], [2.607644, 2.837329, 18.891125], [1.256986, 1.639273, 4.482101], [1.254642, 1.652359, 12.881605], [1.228099, 1.706557, 21.221995], [4.206984, 1.296845, 4.13139], [4.190115, 1.283088, 12.588017], [4.213022, 1.314061, 20.852399], [1.623993, 4.528225, 4.279394], [1.623885, 4.530912, 12.588394], [1.668655, 4.58293, 21.167743], [4.551944, 4.15668, 3.916609], [4.559358, 4.161641, 12.294806], [4.583892, 4.167368, 20.668428], [5.632863, 5.57909, 6.299023], [5.655217, 5.565117, 14.686239], [3.169075, 3.039236, 6.294903], [3.156434, 3.065714, 14.686239], [3.25601, 3.110803, 23.065108], [0.001043, -0.040078, 0.027121], [0.0, 0.0, 8.392137], [0.000895, -0.01763, 16.787854], [2.907, 2.907, 8.392137], [2.893101, 2.906235, 16.784911], [-0.003806, -0.023544, 4.203217], [0.0, 0.0, 12.588205], [0.002881, 0.012136, 20.988059], [2.891123, 2.906307, 4.198234], [2.907, 2.907, 12.588205], [2.917883, 2.880522, 20.982222], [2.932289, 5.761046, 2.107535], [2.953132, 5.767151, 10.490171], [2.94783, 5.739051, 18.892083], [0.001697, 2.775787, 2.116804], [0.053966, 2.852959, 10.490171], [0.010946, 2.801819, 18.875573], [2.864676, 0.050772, 6.297601], [2.860868, 0.046849, 14.686239], [5.76138, 2.958804, 6.291309], [5.760034, 2.961041, 14.686239], [5.810243, 3.021005, 23.038463], [1.250311, 1.653357, 24.823586], [1.283316, 1.622323, 33.05949], [1.286317, 1.618785, 41.263394], [4.190127, 1.290558, 25.300344], [4.190316, 1.284677, 33.632253], [4.193879, 1.287702, 41.821063], [4.241326, 1.341597, 0.218735], [1.616134, 4.528962, 24.854126], [1.623684, 4.529323, 33.05949], [1.613261, 4.519265, 41.295504], [4.532558, 4.187495, 25.384409], [4.530684, 4.191677, 33.632253], [4.532632, 4.191003, 41.833724], [4.53387, 4.192745, 0.347173], [0.371479, -0.110747, 27.172565], [0.377226, 0.03562, 35.399371], [0.333567, 0.150341, 43.615585], [2.570302, 3.051755, 27.170529], [2.529774, 2.94262, 35.399371], [2.540801, 2.783142, 43.613681], [1.292314, 1.616643, 29.498926], [1.283316, 1.622323, 37.739251], [1.26129, 1.642284, 45.945593], [4.194046, 1.287721, 28.983141], [4.190316, 1.284677, 37.166488], [4.157132, 1.257909, 45.422843], [1.630165, 4.533438, 29.506265], [1.623684, 4.529323, 37.739251], [1.645617, 4.555808, 45.884158], [4.525741, 4.198442, 28.944755], [4.530684, 4.191677, 37.166488], [4.544015, 4.177718, 45.423795], [5.489287, 5.643619, 23.064743], [5.460141, 5.711235, 31.285269], [5.436774, 5.77838, 39.506369], [5.457894, 5.946873, 47.717087], [3.281132, 2.970707, 31.288106], [3.284226, 2.87138, 39.506369], [3.213589, 2.781258, 47.72427], [0.005594, 0.034043, 25.11155], [0.0, 0.0, 33.345872], [-0.003693, -0.010863, 41.550417], [2.888608, 2.862308, 25.108968], [2.907, 2.907, 33.345872], [2.918089, 2.929056, 41.55459], [2.93131, 2.918936, 0.031575], [-0.008932, 0.033706, 29.23139], [0.0, 0.0, 37.45287], [0.011717, -0.043181, 45.662355], [2.909856, 2.874224, 29.238612], [2.907, 2.907, 37.45287], [2.909555, 2.951738, 45.667372], [2.900545, 5.608788, 27.170012], [2.946276, 5.752976, 35.399371], [2.95083, 5.922171, 43.622799], [5.758671, 3.030889, 27.154842], [5.774724, 2.845976, 35.399371], [5.82156, 2.753961, 43.612356], [2.910239, -0.165515, 23.06941], [2.857166, -0.039598, 31.273102], [2.867724, 0.061024, 39.506369], [2.938548, 0.198766, 47.712359], [0.029658, 3.019146, 31.287171], [0.039276, 2.968024, 39.506369], [0.046609, 2.732741, 47.761152]]}}, "run_times": ["r²SCAN relaxation of a strained layer in the DFT code, 4 runs (20 atoms): 38 to 100 s each on 16 vCPUs (AMD EPYC).", "r²SCAN bands and permittivity of a strained layer in the DFT code, 2 runs (20 atoms): 128 to 150 s each on 16 vCPUs (Intel Xeon).", "r²SCAN, HSE06, dielectric-dependent hybrid and spin–orbit levels of a strained layer in the DFT code, 2 runs (20 atoms): 195 to 276 s each on 16 vCPUs (AMD EPYC, Intel Xeon).", "r²SCAN relaxation of the superlattice (120 atoms): 530 s on 16 vCPUs (Intel Xeon)."]}